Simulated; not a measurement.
{"formula": "Sr2CaWO6", "space_group": "P2_1/c", "property": "the gap and the moments in a hybrid functional", "method": {"name": "a hybrid functional, starting from the crystal as relaxed in r²SCAN", "program": "dft", "settings": {"hybrid": "r2SCANh"}, "run_in": "r²SCANh", "as_run": ["The DFT code calculated the crystal as relaxed in r²SCAN, with no atom moved, in r²SCANh, which has 10% exact exchange at every range, with the rest of exchange and correlation from r²SCAN."], "in_general": "Bands and any moments are made self-consistent in the hybrid from the ground state's magnetic order, with atoms held and without spin–orbit coupling. The less a crystal screens, the more exact exchange it needs. In our tests against 125 nonmagnetic solids' measured gaps, HSE06 was mostly nearer where PBE0 gave under 5 eV, which averaged 0.5 too wide. PBE0 was nearer above. Beyond 6.5 eV both fell short. The DFT code gives the levels and the moments, and our own scripts find the band edges among them."}, "notes": ["The DFT code calculated the crystal as relaxed in r²SCAN, with no atom moved, in r²SCANh, which has 10% exact exchange at every range, with the rest of exchange and correlation from r²SCAN."], "values": {"band_gap_by_r²SCANh_in_eV": 4.41}, "structure": {"cell": {"a": 5.759, "b": 5.876, "c": 10.026, "beta": 125.22}, "sites": [["Sr", "4e", 0.2391, 0.0426, 0.7485], ["Ca", "2a", 0, 0, 0], ["W", "2d", 0.5, 0, 0.5], ["O", "4e", 0.1918, 0.1874, 0.4602], ["O", "4e", 0.2691, 0.7325, 0.4524], ["O", "4e", 0.3557, 0.0271, 0.2733]], "relaxed_in": "r²SCAN", "starting_structure": "a measured one from the Crystallography Open Database"}, "notes_on_the_results": {"notes": ["Band gap (r²SCANh): 4.41 eV, indirect, from a point near k = (0.02, 0.37, 0.22) to Γ. The least direct gap is 4.45 eV, at Γ. r²SCAN's own gap is 3.59 eV, and its least direct gap is 3.63 eV. Here k is in the reciprocal axes of the conventional cell."]}, "run_times": {"this_calculation": ["r²SCANh single point with band energies (20 atoms, 24 k-points, bands at 8 k-points): 31 s on 16 vCPUs (AMD EPYC)."]}}